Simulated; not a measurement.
{"formula": "MnPd3Pt4", "space_group": "C2/m", "property": "Bader charges", "method": {"name": "r²SCAN, with Bader's analysis of the density", "program": "our DFT code", "known_error": "In our tests on over 100 crystals, our DFT code's and VASP's mean charges of an element differed by 0.01 e in the median, and by about 0.3 e at most, in perchlorates, where our DFT code's match a calculation with all the electrons."}, "notes": ["Sites are numbered by element in the order of the structure's list, and are given only where an element's atoms differ by 0.05 e or more.", "A Bader charge is not an oxidation state: in a salt it's usually smaller, and in an alloy it also counts how the atoms share the space.", "Our own script averages the atoms' charges, and gives any maximum of the density on a bond between two like atoms of a non-metal or metalloid to those atoms.", "Electrons between the atoms, as in an electride, count as an atom's unless the density has a maximum there.", "The values leave out spin–orbit coupling.", "The remaining notes are on the crystal's structure and ground state.", "r²SCAN can give a metal moments that are too large, or that the real one lacks, and can choose the wrong order."], "caution": "The crystal's structure or ground state is in some doubt; see the notes after the results.", "structure": {"cell": {"a": 18.252, "b": 2.775, "c": 4.757, "beta": 94.87}, "sites": [["Mn", "2a", 0, 0, 0], ["Pd", "2d", 0, 0.5, 0.5], ["Pd", "4i", 0.2512, 0, 0.751], ["Pt", "4i", 0.1234, 0, 0.3765], ["Pt", "4i", 0.3782, 0, 0.1226]], "relaxed_in": "r²SCAN", "starting_structure": "a calculated one from the Alexandria database"}, "values": {"mean_charges_e": {"Mn": 1.0, "Pd": 0.0, "Pt": -0.25}, "charges_of_unlike_sites_e": {"Pd1": -0.15, "Pd2": 0.07, "Pt1": -0.19, "Pt2": -0.3}, "mean_basin_volumes_Å3": {"Mn": 10.3, "Pd": 14.6, "Pt": 16.5}}, "ground_state": {"method": "r²SCAN", "program": "our DFT code", "energy_above_hull_meV_per_atom": 26, "magnetic_order": "antiferromagnetic"}, "notes_on_the_results": {"notes": ["The remaining notes are on the crystal's structure and ground state.", "Another structure of this formula, one from Alexandria in space group I4/mmm, lies 20 meV per atom below the crystal."]}, "run_times": {"this_property": ["Our DFT code, r²SCAN single point with Bader charges (16 atoms, 420 k-points, spin-polarised): 2.1 min on 16 vCPUs (AMD EPYC)."]}}